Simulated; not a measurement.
{"formula": "Ag2CuNiF6", "space_group": "P2_1/c", "property": "refractive index and optical absorption", "method": {"name": "r²SCAN+U by independent particles, moved to HSE06's gap, without excitons, local fields, phonons or spin–orbit coupling", "program": "dft", "known_error": "We have no test on magnets, and in our tests on 54 other crystals with direct gaps over 1.2 eV, it missed the refractive index measured below the gap by 3% on average."}, "notes": ["The onsets share the error of HSE06's gap. In our tests on 44 magnetic insulators of 3d metals, HSE06 missed the measured gap, mostly an edge of absorption, by 0.7 eV on average, and was usually too wide.", "Coordinates of k are in the reciprocal axes of the conventional cell.", "The remaining notes are on the crystal's structure and ground state.", "r²SCAN+U can choose the wrong magnetic order, or give one to a crystal that really has none."], "caution": "Some of these results are doubtful; see the notes after them.", "values": {"refractive_index_at_long_wavelengths": 1.67, "electronic_permittivity": 2.79, "refractive_index_at_589_nm": 1.69, "refractive_index_at_589_nm_by_polarisation": {"at 22° from c": 1.66, "along b": 1.71, "at 11° from a": 1.72}, "birefringence_at_long_wavelengths": 0.05, "birefringence_at_589_nm": 0.059, "abbe_number": 39, "onset_of_direct_absorption_at_1_per_μm_eV": 3.89, "onset_above_band_gap_eV": 0.14, "onset_of_direct_absorption_at_10_per_μm_eV": 4.63, "direct_absorption_at_589_nm_per_μm": 0, "efficiency_of_an_ideal_solar_cell_0.5_μm_thick_by_direct_absorption_percent": 0.1}, "structure": {"cell": {"a": 5.381, "b": 5.389, "c": 10.032, "beta": 122.65}, "sites": [["Ag", "4e", 0.2565, 0.0277, 0.75], ["Cu", "2a", 0, 0, 0], ["Ni", "2d", 0.5, 0, 0.5], ["F", "4e", 0.2112, 0.0123, 0.2686], ["F", "4e", 0.2195, 0.7034, 0.0292], ["F", "4e", 0.3262, 0.1914, 0.0299]], "relaxed_in": "r²SCAN+U (U = 2.4 eV on Ni)", "starting_structure": "a calculated one from the Alexandria database"}, "ground_state": {"method": "r²SCAN+U", "program": "dft", "energy_above_hull_meV_per_atom": 7, "magnetic_order": "antiferromagnetic"}, "notes_on_the_results": {"notes": ["Every transition is moved up by 2.38 eV, which makes the least direct gap 3.83 eV, as in HSE06. The band gap in HSE06 is 3.75 eV, and without phonons nothing is absorbed between the two.", "The transition across r²SCAN+U's least direct gap, at the zone-boundary point k = (0.5, 0.5, −1), is forbidden or nearly so: its Kane energy 2|p|²/m is under 0.01 eV. No transition at that point up to 3.0 eV higher has a mean Kane energy of 1 eV.", "Some polarisation reaches 1 per μm at 3.86 eV, and at 4.10 eV all of them do, a spread of 0.24 eV. The first polarisation lies along b and the last at 16° from c, 90° apart.", "Up to 11 eV, the mean ε₂, smoothed by 0.1 eV, has 5 peaks, of which the lowest in energy and the most prominent are 0.59 at 4.7 eV, 1.5 at 5.8 eV, 1.1 at 6.8 eV and 1.5 at 7.9 eV.", "The shift exceeds the gap that it corrects, so the strength of the absorption near the edge is uncertain. Where that absorption is strong, the index is uncertain too, even at long wavelengths. In a magnet one shift for all transitions is crude, and those within an ion's own shell, which colour many such crystals, are missing.", "The remaining notes are on the crystal's structure and ground state.", "In rougher runs, whose k-points may differ, another magnetic order lies only 1.6 meV per Cu or Ni atom above the one that is given, and has a gap in r²SCAN+U that is about 0.3 eV narrower.", "The crystal has moments on Cu, which has no U, and in our tests on such compounds the gap in r²SCAN+U was typically a third of HSE06's."]}, "run_times": {"this_property": ["HSE06 single point with band energies (20 atoms, 36 k-points, bands at 7 k-points, spin-polarised): 77 s on 16 vCPUs (AMD EPYC).", "r²SCAN+U single point with independent-particle optics (20 atoms, 150 k-points, 75-point k-mesh for the optics, 183 bands, k·p interpolation between the k-points, spin-polarised): 1.9 min on 16 vCPUs (AMD EPYC).", "r²SCAN+U single point with independent-particle optics (20 atoms, 150 k-points, 1 k-point for the optics, 36 empty bands, spin-polarised): 82 s on 16 vCPUs (AMD EPYC).", "Together these used 73 vCPU-minutes."]}}